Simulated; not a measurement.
{"formula": "RuP2", "space_group": "Pnnm", "property": "point defect", "of": {"defect": "Si on P's site"}, "method": {"name": "DD-RSH-CAM supercell at one k-point, with the atoms held where r²SCAN left them after a search in PBEsol, and corrected for its size", "program": "VASP 6.6.1, with our DFT code for the band gap and the permittivities, our DFT code for the step to the valence-band top, and pydefect 0.10.1 for the correction", "known_error": "Four deep acceptors' levels were 0.4 to 1.2 eV deeper than measured. Any check of this hybrid's levels against measurement, here or in the notes, used r²SCAN's step from the supercell's highest filled level to the valence-band top. None was repeated with the hybrid's own step, which is used here. That step is calculated in our DFT code, and is taken to be the same in VASP."}, "notes": ["Charges from +1 to −1 were calculated, in a supercell of 48 atoms whose images lie 9.7 Å apart. There, at one mean-value k-point, away from Γ, VASP relaxed six defect structures with PBEsol, and then, with r²SCAN, the best at each charge that the defect held. A relaxation stops, often at its first step in the second functional, once it is predicted to gain under 4 meV more in the first or 8 meV in the second, and that gain is counted. One that runs out of steps may have up to 50 meV left. The size correction (after Kumagai and Oba) uses a static permittivity of 26 to 33 by axis.", "This method has missed carriers that trap themselves on low-spin Co in its oxides, so it may miss one on Ru here, and a level near a band edge may in truth be deeper.", "Only the nearest neighbours are listed, so longer bonds may be left out."], "caution": "Some of these results are doubtful; see the notes after them.", "values": {"host_band_gap_eV": 0.83, "stable_charges": [0, -1], "transition_levels": [{"charges": "0/-1", "above_valence_band_eV": null, "below_conduction_band_eV": null}]}, "structure": {"cell": {"a": 5.116, "b": 5.902, "c": 2.896}, "sites": [["Ru", "2a", 0, 0, 0], ["P", "4g", 0.1628, 0.3736, 0]], "relaxed_in": "r²SCAN", "starting_structure": "a measured one from the Crystallography Open Database"}, "ground_state": {"method": "r²SCAN", "program": "our DFT code", "energy_above_hull_meV_per_atom": 0, "magnetic_order": "none"}, "notes_on_the_results": {"notes": ["VASP then ran DD-RSH-CAM on three of the defect's structures and on the perfect cell, with the atoms held. Those are the states that were stable in r²SCAN or might become so, and the hybrid hasn't tested any other charge. The valence-band top is the perfect cell's highest level, moved by DD-RSH-CAM's own step from its k-point to the true top, and the gap of 0.8 eV is DD-RSH-CAM's by our DFT code. The step from the perfect cell's highest filled level to the valence-band top is 0.58 eV, by two DD-RSH-CAM runs in our DFT code on r²SCAN's structures: the perfect supercell at its one k-point, and the crystal's own cell on a k-mesh. Having only one k-point shifts that level, usually downwards through the exact exchange, and counting the step from it cancels that error. DD-RSH-CAM's share of exact exchange falls from 100% at short range to 6% at long range, which is the inverse of the crystal's electronic permittivity, and is half way between at 0.3 Å. Where a band edge is made of d levels whose shell isn't full, DD-RSH-CAM's gap can be far too wide: by 1 to 3 eV in the monoxides from MnO to NiO (Liu et al., 2020, J. Phys.: Condens. Matter 32, 015502). In our tests it is 0.7 eV too wide in TiO₂, whose shell is empty, and in LiCoO₂, whose cobalt has no moment, it is 6.5 eV where HSE06 gives 4.2.", "A carrier that is widely spread in r²SCAN isn't shown to be localised in the hybrid. In so small a cell its exchange with itself and the size correction then make its level too deep, so that isn't settled. In our tests such acceptors came out 0.15 to 0.35 eV deeper than measured.", "As the Fermi level rises through the gap, the defect's charge goes from 0 to −1. (0/−1) isn't settled, and came out 0.07 eV above the valence-band top and 0.76 eV below the conduction-band bottom. No positive state was found to be stable in the gap (though the crossing (+1/0) lies only 0.26 eV inside the valence band).", "Counting from the valence-band top, the study from r²SCAN's energies, in HSE06's gap of 1.1 eV, has (0/−1) at 0.05 eV. That puts (0/−1) 1.01 eV below HSE06's conduction-band bottom. Not all of that study's levels are settled.", "At a charge of −1, it has 1 P at 2.25 Å and 3 Ru at 2.37 to 2.44 Å, where P had 1 P at 2.24 Å and 3 Ru at 2.37 Å. At a charge of 0, with one unpaired electron and 56% of the atoms' spin on one Si, one Ru and three P, it has 1 P at 2.26 Å and 3 Ru at 2.42 Å, where P had 1 P at 2.24 Å and 3 Ru at 2.37 Å.", "The remaining notes are on the crystal's structure and ground state.", "At its size, the gap in r²SCAN is typically 20 to 40% too narrow, by our tests, and can be under half the real one."]}, "run_times": {"this_property": ["Our DFT code, r²SCAN DFPT permittivity and Born charges with their ground state (6 atoms, 270 k-points, further k-points of its own for the field's response): 14 s on 16 vCPUs (AMD EPYC).", "Our DFT code, RPA@r²SCAN dielectric matrix at one q-point with its ground state (6 atoms, 4 k-points, 785 empty bands, 150 eV screening cutoff): 12 s on 4 vCPUs (Intel Xeon).", "Our DFT code, DD-RSH-CAM single point (6 atoms, 250 k-points): 18 s on 16 vCPUs (AMD EPYC).", "Our DFT code, DD-RSH-CAM's screened stand-in single point with band energies (6 atoms, 250 k-points, bands at 5 k-points): 2.2 min on 16 vCPUs (AMD EPYC).", "Our DFT code, r²SCAN single point (6 atoms, 108 k-points): 4 s on 4 vCPUs (AMD EPYC).", "Our DFT code, HSE06 single point with band energies (6 atoms, 250 k-points, bands at 5 k-points): 52 s on 16 vCPUs (AMD EPYC).", "Our DFT code, r²SCAN single point with band energies (6 atoms, 250 k-points, bands at 4 k-points): 5 s on 4 vCPUs (AMD EPYC).", "Our DFT code, r²SCAN DFPT Γ-point phonons, permittivity and Born charges with their ground state (6 atoms, 270 k-points, further k-points of its own for the field's response): 18 s on 16 vCPUs (AMD EPYC).", "pydefect, finite-size charge corrections, 8 runs: 2 to 3 s each on 4 vCPUs, summing to 20 s.", "Our DFT code, DD-RSH-CAM single point of the perfect supercell for the step to the valence-band top (48 atoms, 1 k-point): 7 s on 16 vCPUs (Intel Xeon).", "Our DFT code, DD-RSH-CAM single point with band edges for the step to the valence-band top (6 atoms, 225 k-points): 12 s on 16 vCPUs (Intel Xeon).", "Its runs, timed or not, include those on the perfect crystal, and the semilocal search for the defect's structures."]}}